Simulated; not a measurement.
{"formula": "InAs", "space_group": "F-43m", "property": "phonon spectrum", "method": {"name": "harmonic phonons by finite displacements in r²SCAN+rVV10", "program": "The DFT code for the forces and phonopy 4.13 for the interpolation, with our own scripts for the force constants and sums", "known_error": "In our tests of r²SCAN on insulators without moments, the highest optical frequency at Γ, without any longitudinal shift, was typically 1.3% from the measured one (91 crystals) and the entropy at 298 K 1.2% (62), with nine in ten within about 6 and 4%, but one soft polar mode was 30% too low."}, "notes": ["The force constants are from frozen waves at 6 distinct wavevectors, on a superlattice that is at least 12 Å across.", "The band gap in r²SCAN+rVV10 is too small for Born charges, so the LO–TO splitting is left out near Γ, and the top of each band of modes may be too low. So may the highest frequency, and any gap between the bands may be too wide or not be real.", "The sums over the modes are given whether or not the crystal survives to each temperature, and leave out anharmonicity and thermal expansion.", "Its gap is so narrow that its electrons were smeared as a metal's are.", "An instability between the calculated wavevectors could be missed, as could a weak one to a uniform strain.", "The Debye temperature is that of a Debye spectrum with the same mean frequency, and can lie far from the usual one, which rests on the sound waves.", "The dispersion's lines are in the reciprocal axes of the conventional cell, and run from Γ up to the wave that doubles the primitive cell. A point with * is interpolated, which is least sure for the lowest branches, and can make a real mode imaginary. Without the LO–TO splitting, its longitudinal modes may be too low at ζ = 0, and any interpolated point is less sure."], "caution": "The crystal's structure or ground state is in some doubt; see the notes after the results.", "values": {"has_imaginary_modes": false, "highest_frequency_cm-1": 229, "optical_frequencies_at_gamma_cm-1": [213, 213, 213], "frequencies_at_zone_boundary_cm-1": {"L": [42, 42, 152, 208, 214, 214], "X": [51, 51, 170, 199, 215, 215]}, "dispersion_cm-1": {"(ζ, 0, 0)": {"ζ = 0": [0, 0, 0, 213, 213, 213], "ζ = 1/4*": [30, 30, 55, 213, 213, 220], "ζ = 1/2": [48, 48, 103, 212, 212, 228], "ζ = 3/4*": [52, 52, 143, 214, 214, 218], "ζ = 1": [51, 51, 170, 199, 215, 215]}, "(ζ, ζ, 0)": {"ζ = 0": [0, 0, 0, 213, 213, 213], "ζ = 1/4*": [37, 45, 74, 213, 216, 220], "ζ = 1/2": [50, 72, 125, 201, 212, 228], "ζ = 3/4*": [55, 72, 155, 188, 213, 227], "ζ = 1": [51, 51, 170, 199, 215, 215]}, "(ζ, ζ, ζ)": {"ζ = 0": [0, 0, 0, 213, 213, 213], "ζ = 1/8*": [26, 26, 49, 214, 214, 216], "ζ = 1/4*": [40, 40, 95, 215, 215, 218], "ζ = 3/8*": [43, 43, 134, 214, 215, 215], "ζ = 1/2": [42, 42, 152, 208, 214, 214]}}, "density_of_states": {"bin_width_cm-1": 20, "percent_of_modes": [0, 2, 21, 11, 1, 2, 5, 7, 0, 7, 28, 15]}, "mean_frequency_cm-1": 147, "mean_frequency_by_element_cm-1": {"In": 121, "As": 173}, "debye_temperature_of_the_mean_frequency_K": 282, "widest_gap_cm-1": 14, "branch_groups": [{"branches": 3, "range_cm-1": [0, 170], "kinetic_energy_percent": {"In": 72, "As": 28}}, {"branches": 3, "range_cm-1": [184, 229], "kinetic_energy_percent": {"As": 72, "In": 28}}], "zero_point_energy_meV_per_atom": 27.3, "vibrational_free_energy_meV_per_atom": {"50 K": 26, "100 K": 21, "200 K": -3, "298 K": -38, "600 K": -187, "1000 K": -445}, "vibrational_entropy_J_per_K_mol_atoms": {"50 K": 6.2, "100 K": 15.2, "200 K": 29.1, "298 K": 38.4, "600 K": 55.3, "1000 K": 68.0}, "isochoric_heat_capacity_J_per_K_mol_atoms": {"50 K": 9.2, "100 K": 17.0, "200 K": 22.3, "298 K": 23.7, "600 K": 24.6, "1000 K": 24.8}, "isochoric_specific_heat_at_298_K_J_per_g_K": 0.25, "mean_on_site_force_constant_N_per_m": {"In": 130, "As": 152}, "rms_displacement_along_one_axis_at_298_K_Å": {"In": 0.11, "As": 0.101}, "rms_displacement_along_one_axis_at_0_K_Å": {"In": 0.042, "As": 0.043}}, "measured": ["The measured heat capacity is 23.9 J/(K·mol of atoms), at 300 K (quoted by Nath et al., arXiv:1603.06924, 2016).", "The measured standard entropy is 37.75 J/(K·mol of atoms), at 298 K, by adiabatic calorimetry (Yamaguchi et al., Journal of the Japan Institute of Metals and Materials, 1996).", "The measured highest Raman-active phonon that isn't an LO mode is 217 cm⁻¹, at room temperature, by Raman scattering (Liu et al., arXiv:1704.04770, 2017).", "A measured heat capacity is at constant pressure, and so tends to lie above one at constant volume. It also includes any share of the spins and of the conduction electrons.", "A measured entropy includes any share of the spins and of the conduction electrons, and what expansion adds, which a value at a fixed volume leaves out.", "A measured frequency includes anharmonicity, which a harmonic one leaves out, and a mode that the measurement doesn't see can lie higher.", "Measured: Debye temperature 247 K (zinc blende).", "Measured: Debye temperature 249 K (sphalerite, 0 K).", "Measured: heat capacity 47.4 J/(mol K) (300 K, listed as cv).", "Measured: heat capacity 47.78 J/(mol K) (cubic).", "Measured: highest zone-centre phonon 215 cm⁻¹ (polycrystal, far-infrared reflectivity).", "Measured: highest zone-centre phonon 217.3 cm⁻¹ (zinc blende, 300 K, Raman).", "Measured: highest zone-centre phonon 216.3 cm⁻¹ (Raman line scan).", "Measured: standard entropy 75.7 J/(mol K) (single crystal, 298 K)."], "structure": {"cell": {"a": 6.083}, "sites": [["In", "4a", 0, 0, 0], ["As", "4c", 0.25, 0.25, 0.25]], "relaxed_in": "r²SCAN+rVV10", "starting_structure": "a measured one from the Crystallography Open Database"}, "ground_state": {"method": "r²SCAN+rVV10", "program": "dft", "energy_above_hull_meV_per_atom": 0, "magnetic_order": "none"}, "notes_on_the_results": {"notes": ["The zone's boundary is listed only where a wave doubles the cell. The softest mode there has 64% of its kinetic energy on In and 36% on As, and moves the atoms mostly across the wavevector.", "The remaining notes are on the crystal's structure and ground state.", "In r²SCAN+rVV10, a gap as narrow as this crystal's is often half the real one, or less."]}, "run_times": {"this_property": ["r²SCAN+rVV10 single point (2 atoms, 16×16×16 k-mesh): 35 s on 4 vCPUs (Intel Xeon).", "r²SCAN+rVV10 single point, 9 runs: from 24 s (2 atoms, 16×16×16 k-mesh) to 2.9 min (8 atoms, 1,024 k-points) on 16 vCPUs (Intel Xeon), summing to 12 min.", "phonopy, phonon spectrum and thermal properties from given force constants (2 atoms): 1 s on 4 vCPUs (AMD EPYC).", "phonopy, phonon density of states from given force constants (2 atoms): 2 s on 4 vCPUs (AMD EPYC).", "phonopy, phonon dispersion from given force constants (2 atoms): 1 s on 4 vCPUs (AMD EPYC).", "Together these used 3.3 vCPU-hours."]}}